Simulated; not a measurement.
{"fragment": "CoH(PF3)4", "formula": "CoP4HF12", "covered_by": "Co*, 9 in the cell, or 6.1 a nm²", "face": "CoSi₂(111)", "about": "Part of a network of reactions for the thermal atomic layer deposition of CoSi2 on itself. The slab was cut from the crystal at rev-vdW-DF2's lattice (a = 5.349 Å), and is 10.7 Å thick, with its lowest 50% of atoms held and Si outermost. In rev-vdW-DF2 it had the lowest surface energy of 18 endings of 9 low-index faces that aren't polar, each in its smallest cell, at chemical potentials midway between those of the film's equilibria with its two neighbouring solids. In rev-vdW-DF2's tests of this slab with Cl, CO and an adatom, a finer k-mesh than the energies' moved an energy of adsorption by up to 0.02 eV (1.6%), a wider cell (where the site was the same) by 0.01 eV (1.2%), and more held layers by 0.09 eV (7.5%), where the percentages are of those energies' mean size.", "method": "Plane-wave PAW DFT in our DFT code. rev-vdW-DF2 made the structures and vibrations, from starts that learned potentials proposed, and r²SCAN+rVV10, optB88-vdW and RPBE are single points on those structures. optB88-vdW is close kin to rev-vdW-DF2, so their agreement shows little. RPBE has no dispersion, so it binds large fragments too weakly, to the slab and to each other. A star marks what is adsorbed. Energies are electronic, with no zero-point energy unless they say so. PET-MAD ran with D3 dispersion. The slab is Co48Si96, with its lowest 72 atoms held, in a cell of 1.49 nm² by 30 Å, with a dipole correction. Its k-mesh is 2×2 shifted for structures and 3×3 shifted for energies, which are extrapolated from a Gaussian smearing of 0.2 eV. Each energy had a search for lower electronic states. rev-vdW-DF2's also tested for a magnet, and the other methods have spin only where it found one. But r²SCAN+rVV10, which favours magnets, was tried with spin on this layer in any case. In a bond or a structure the slab's atoms are marked (s) and the layer's (l), and z is from the slab's highest atom under the layer alone. Atoms count as bonded within 1.22 times the sum of their covalent radii plus 0.1 Å, and hollows of different stacking aren't told apart. Wavenumbers are with the slab held still, so by the reduced mass the stretch of a bond to one of its atoms is too low, by up to about half where that atom is much the lighter. The layer is held still too, so the stretch of a heavy atom's bond to one of its light atoms can be several times too low. The layer serves as the surface. Its atoms stay near their places in the lowest arrangement found in which all touch the slab, and none of the slab's moves by over about 1.8 Å. Each energy is taken against that layer alone. Whatever the equation names is added to the whole layer. Whether such a layer would form, or last at a process's temperature, isn't tested here.", "the_layer_alone_in_rev-vdW-DF2": {"copies_by_their_bonds": {"Co to 3 Co and 4 Si": 9}}, "known_errors": ["Against 9 binding energies of H, O and small molecules on Ru, Rh and Ir, derived from measurements, the mean absolute error was 0.33 eV (29% of the mean size) in rev-vdW-DF2, 0.49 (43%) in r²SCAN+rVV10, 0.33 (29%) in optB88-vdW and 0.29 (25%) in RPBE. In rev-vdW-DF2, all of them were too strong. RPBE's error is mostly that of NH₃ and two alkanes, which it binds too weakly or not at all. In rev-vdW-DF2, 7 differences between them of over 0.2 eV (0.61 on average) were 25% off, and 100% had the right sign. So rev-vdW-DF2 missed our pass mark (0.2 eV and 25%, with differences under 50% off and 85% right in sign). Trends between faces are barely tested. No measured case had a halogen, a precursor or a large ligand, or was on Mo or a compound.", "In all 26 whole reactions that were checked against tabulated enthalpies (of metal halides, carbonyls and RuO₄), all four methods put the way from the gaseous precursor to the film too far uphill, by a mean 1.6 to 1.9 eV a molecule (47% to 57% of the mean size). Their spread doesn't show this error, and how it's shared among the steps is unknown.", "That check is of clean faces. Among spectators only two values were checked, water's binding among O on Ru and CO's barrier to burning among O on Rh (with 0.44 of a layer, against the measured 0.5), and the mean absolute error was 0.18 eV (20% of the mean size) in rev-vdW-DF2, 0.33 (37%) in r²SCAN+rVV10, 0.18 (21%) in optB88-vdW and 0.27 (30%) in RPBE. These are too few for a pass.", "A lower arrangement may exist. A fragment that is no step's reactant has seldom had such a start.", "Of 161 random states and tops on covered faces, a search twice as long from another seed found one lower by over 0.1 eV for 29 (18%), by 1.12 eV at most, and only a higher one for 25. It found one for 1 of the 2 that had none.", "In 14 random cases with no spin in the narrower cells, VASP's r²SCAN+rVV10 gave the saddles' heights over their two ends within 0.008 eV of this program's on average (1.0% of their mean size), and 0.04 eV at worst."], "search": "The learned potential PET-MAD relaxed 112 starts, and then 96 changes to the lowest. The starts brought the free molecule down onto the layer, and as that could bond its centre to the surface, 72 more were docked. Another learned potential relaxed the lowest again, with more starts. DFT relaxed 4 of the proposed structures.", "reaction": "CoH(PF3)4(g) → CoH(PF3)4*", "its_energy_eV": {"covered": {"rev-vdW-DF2": -1.0, "r²SCAN+rVV10": -1.14, "optB88-vdW": -1.23, "RPBE": 0.35, "range": "1.58 eV, 170% of their mean size (0.23 eV without RPBE)", "signs": "differ, but only by RPBE's"}, "clean": {"rev-vdW-DF2": -0.55, "r²SCAN+rVV10": -0.61, "optB88-vdW": -0.75, "RPBE": 0.27}}, "rise_from_the_clean_face_eV": {"rev-vdW-DF2": -0.45, "r²SCAN+rVV10": -0.53, "optB88-vdW": -0.49, "RPBE": 0.08, "range": "0.61 eV, 157% of their mean size (0.08 eV without RPBE)", "signs": "differ, but only by RPBE's"}, "in_rev-vdW-DF2": {"bonded": "H to 1 Co", "bonded_on_the_clean_face": "no bond to the slab", "bonds_to_the_slab_Å": {"H18–Co(l)": [1.69]}, "own_bonds_Å": {"Co1–P3": 2.07, "F2–P3": 1.6, "P3–F4": 1.58, "P3–F5": 1.6, "Co1–P7": 2.09, "F6–P7": 1.58, "P7–F8": 1.58, "P7–F9": 1.59, "Co1–P11": 2.09, "F10–P11": 1.57, "P11–F12": 1.57, "P11–F13": 1.57, "Co1–P15": 2.09, "F14–P15": 1.58, "P15–F16": 1.58, "P15–F17": 1.59, "Co1–H18": 1.65}, "bader_charge_e": -0.34, "bader_charges_e": {"Co1": 0.06, "F2": -0.81, "P3": 2.3, "F4": -0.79, "F5": -0.81, "F6": -0.79, "P7": 2.35, "F8": -0.81, "F9": -0.81, "F10": -0.79, "P11": 2.41, "F12": -0.79, "F13": -0.79, "F14": -0.81, "P15": 2.35, "F16": -0.79, "F17": -0.81}, "work_function_eV": {"the_layer_alone": 4.77, "with_it": 4.77}, "wavenumbers_cm-1": "12 16 23 32 33 44 53 54 60 63 64 76 85 88 93 155 161 166 195 197 199 210 214 217 293 296 325 336 338 350 357 361 373 374 384 434 442 487 489 489 498 742 748 764 788 799 803 804 814 823 852 855 865 1414", "structure_Å": "Co1 0.00 0.00 3.65; F2 0.39 -3.05 2.69; P3 1.03 -1.78 3.42; F4 1.48 -2.56 4.73; F5 2.46 -1.85 2.69; F6 1.66 2.45 4.77; P7 1.07 1.78 3.46; F8 2.39 1.85 2.60; F9 0.37 3.09 2.88; F10 1.38 -0.02 6.51; P11 0.01 -0.02 5.74; F12 -0.69 1.17 6.51; F13 -0.68 -1.21 6.50; F14 -2.79 -1.15 2.59; P15 -2.08 -0.04 3.45; F16 -2.95 -0.22 4.76; F17 -2.86 1.22 2.88; H18 -0.08 0.13 2.01; Co(l) -0.01 0.03 0.33"}, "notes": ["CoH(PF3)4* is bound differently on the clean face (no bond to the slab), so the two faces' values are of unlike states."], "doubts": ["Some of these results are doubtful; see the notes after them."], "notes_on_the_results": {"doubts": ["CoH(PF3)4* has a moment in r²SCAN+rVV10 that differs from rev-vdW-DF2's by over 2 μB, so that energy may include the slab's own magnetism.", "In rev-vdW-DF2 2 of 4 starts of CoH(PF3)4* didn't stay as they were. The lowest of those became CoH(PF2)(PF3)2* + PF3* + F*, 1.69 eV below the given state, which may be short-lived.", "The layer alone has a moment in r²SCAN+rVV10 that differs from rev-vdW-DF2's by over 2 μB, so that energy may include the slab's own magnetism."]}, "run_times": ["a search for a fragment's layers with the learned potential PET-MAD (179 atoms): 6,278 s on 16 vCPUs (AMD EPYC).", "anneals by molecular dynamics, and relaxations with a learned potential, and not DFT (153 atoms): 101 s on one shared H100.", "relaxations with a learned potential, and not DFT, 2 runs (153 to 171 atoms): 1 to 39 s each on one shared H100.", "rev-vdW-DF2 relaxation of a slab in our DFT code, 8 runs (153 to 171 atoms): 255 to 2,210 s each on 16 vCPUs (AMD EPYC, Intel Xeon).", "rev-vdW-DF2 single point on a slab in our DFT code, with a search for lower electronic states, 4 runs (153 to 171 atoms): 82 to 1,539 s each on 16 vCPUs (AMD EPYC, Intel Xeon).", "a search for a fragment's poses with the learned potential PET-MAD (171 atoms): 3,571 s on 16 vCPUs (AMD EPYC).", "r²SCAN+rVV10 single point on a slab in our DFT code, with a search for lower electronic states, 2 runs (153 to 171 atoms): 297 to 650 s each on 16 vCPUs (AMD EPYC, Intel Xeon).", "optB88-vdW single point on a slab in our DFT code, with a search for lower electronic states, 2 runs (153 to 171 atoms): 112 to 361 s each on 16 vCPUs (AMD EPYC, Intel Xeon).", "RPBE single point on a slab in our DFT code, with a search for lower electronic states, 2 runs (153 to 171 atoms): 279 to 290 s each on 16 vCPUs (Intel Xeon).", "r²SCAN+rVV10 single point on a slab in our DFT code, with a search for lower electronic states, 2 runs (153 to 171 atoms): 686 to 743 s each on 32 vCPUs (AMD EPYC).", "rev-vdW-DF2 force constants of an adsorbate by finite differences in our DFT code, 3 runs (171 atoms): 1,031 to 1,223 s each on 16 vCPUs (AMD EPYC)."]}